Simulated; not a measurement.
{"formula": "Li4Sr3Sb4", "space_group": "Immm", "property": "Seebeck coefficient against doping and temperature", "of": {"carriers": "holes"}, "method": {"name": "Boltzmann equation at a constant relaxation time, on HSE06's bands with spin–orbit coupling, as our own script fitted them to its levels and r²SCAN's", "program": "The DFT code and BoltzTraP2 26.3.1", "known_error": "In our tests on five undoped semimetals at 300 K, it had the wrong sign in two, and missed the measured coefficients by 8 to 79 μV/K, while it gave another, Fe₂VAl, a false gap of about 1 eV. In later tests with the DFT code on ScAs and WSi₂, whose bands overlap by over 1 eV, it had the right signs, and missed their small coefficients by up to 7 μV/K. Our only test on a doped crystal whose bands overlap by over 0.1 eV in r²SCAN was Cu₃SbSe₄, which is really a semiconductor, and there it missed measured coefficients by up to 370 μV/K."}, "notes": ["BoltzTraP2 interpolated the bands from 554 k-points that symmetry leaves distinct, and misses further points near the edges by about 2 meV.", "Each mass is that of one parabolic band with as many holes and the same conductivity or Seebeck coefficient. Those are of the holes alone, and count the undoped crystal's own among them.", "The values without an axis are for grains of all orientations side by side.", "While one sign of carrier conducts, the coefficient depends on how the relaxation time changes with energy, and not on its length. The second set of values has scattering in proportion to the density of states, which in doped crystals missed measurements by more, nearly always falling short, and sometimes had the wrong sign. Among undoped semimetals it had the measured sign in CoSi, NbP, NbAs, TaAs and ScAs, but on r²SCAN's bands not in Fe₂VAl.", "Doping only moves the Fermi level in the static crystal's bands, which is crude at 10²¹ per cm³. Phonon drag and polarons are left out, and whether the crystal can be so doped or so heated isn't calculated."], "caution": "Some of these results are doubtful; see the notes after them.", "structure": {"cell": {"a": 4.808, "b": 7.471, "c": 15.8}, "sites": [["Li", "8l", 0, 0.3065, 0.3241], ["Sr", "2a", 0, 0, 0], ["Sr", "4j", 0.5, 0, 0.3694], ["Sb", "4h", 0, 0.1904, 0.5], ["Sb", "4i", 0, 0, 0.2134]], "relaxed_in": "r²SCAN+rVV10", "starting_structure": "a measured one from the Crystallography Open Database"}, "values": {"net_doping_per_cm3": [1e+18, 1e+19, 1e+20, 1e+21], "seebeck_coefficient_microvolt_per_K": {"300 K": [-19, -13, 44, 19], "600 K": [-9, -4, 40, 39], "900 K": [-10, -7, 25, 56]}, "seebeck_coefficient_with_scattering_by_density_of_states_microvolt_per_K": {"300 K": [-9, -5, 21, 6], "600 K": [-34, -31, -5, 11], "900 K": [-53, -52, -34, 13]}, "seebeck_coefficient_by_axis_microvolt_per_K": {"a": {"300 K": [39, 43, 71, 25], "600 K": [83, 86, 108, 51], "900 K": [100, 102, 118, 75]}, "b": {"300 K": [-49, -45, 17, 8], "600 K": [-57, -54, -12, 16], "900 K": [-69, -67, -43, 19]}, "c": {"300 K": [86, 88, 91, 29], "600 K": [139, 139, 127, 57], "900 K": [164, 163, 152, 83]}}, "conductivity_over_relaxation_time_1e18_per_ohm_m_s": {"300 K": [9.6, 9.5, 11, 45], "600 K": [14, 13, 14, 43], "900 K": [18, 18, 18, 41]}, "conductivity_over_relaxation_time_by_axis_1e18_per_ohm_m_s": {"a": {"300 K": [7.7, 7.8, 11, 68], "600 K": [11, 11, 15, 67], "900 K": [15, 15, 18, 64]}, "b": {"300 K": [20, 19, 17, 51], "600 K": [27, 27, 24, 48], "900 K": [36, 36, 33, 44]}, "c": {"300 K": [1.6, 1.7, 3.1, 15], "600 K": [2.3, 2.4, 3.6, 15], "900 K": [3.0, 3.1, 4.1, 15]}}, "undoped_seebeck_coefficient_microvolt_per_K": {"300 K": -19, "600 K": -9, "900 K": -11}, "undoped_seebeck_coefficient_with_scattering_by_density_of_states_microvolt_per_K": {"300 K": -10, "600 K": -34, "900 K": -54}, "undoped_seebeck_coefficient_by_axis_microvolt_per_K": {"a": {"300 K": 38, "600 K": 82, "900 K": 100}, "b": {"300 K": -50, "600 K": -58, "900 K": -69}, "c": {"300 K": 86, "600 K": 139, "900 K": 164}}, "undoped_conductivity_over_relaxation_time_1e18_per_ohm_m_s": {"300 K": 9.6, "600 K": 14, "900 K": 18}, "undoped_conductivity_over_relaxation_time_by_axis_1e18_per_ohm_m_s": {"a": {"300 K": 7.6, "600 K": 11, "900 K": 15}, "b": {"300 K": 20, "600 K": 27, "900 K": 36}, "c": {"300 K": 1.6, "600 K": 2.3, "900 K": 3.0}}, "undoped_carriers_of_each_sign_per_cm3": {"300 K": 5.4e+19, "600 K": 8.5e+19, "900 K": 1.3e+20}, "fermi_level_below_the_valence_band_top_eV": {"300 K": [0.12, 0.12, 0.17, 0.43], "600 K": [0.12, 0.12, 0.16, 0.42], "900 K": [0.11, 0.11, 0.15, 0.41]}, "conductivity_mass_in_electron_masses": {"300 K": [0.31, 0.31, 0.34, 0.63], "600 K": [0.36, 0.37, 0.39, 0.65], "900 K": [0.43, 0.44, 0.45, 0.69]}, "seebeck_mass_in_electron_masses": {"300 K": [0.51, 0.53, 0.66, 0.62], "600 K": [0.65, 0.66, 0.71, 0.66], "900 K": [0.71, 0.71, 0.73, 0.68]}, "highest_power_factor_over_relaxation_time_1e10_W_per_m_K2_s": {"300 K": 6.3, "600 K": 12, "900 K": 15}, "doping_at_that_power_factor_per_cm3": {"300 K": 3e+20, "600 K": 4e+20, "900 K": 6e+20}, "seebeck_coefficient_at_that_power_factor_microvolt_per_K": {"300 K": 57, "600 K": 70, "900 K": 69}, "overlap_of_these_bands_eV": 0.17}, "ground_state": {"method": "r²SCAN+rVV10", "program": "dft", "energy_above_hull_meV_per_atom": 0, "magnetic_order": "none"}, "notes_on_the_results": {"notes": ["The bands are r²SCAN's, corrected by a fit to HSE06's own levels at 50 k-points. Near the edges the fit misses a point that is left out of it by about 15 meV, on average.", "The bands have an overlap of 0.17 eV, against an overlap of 0.30 eV in r²SCAN with spin–orbit coupling. A narrow gap or an overlap can change much with the method, and these results with it. HSE06 was made self-consistent on a thin k-mesh, which can widen a narrow gap by about 0.05 eV.", "Within 0.3 eV of their top, the valence bands have maxima at the zone-boundary point k = (0, 0, 1) (one valley) and at a point near k = (0, 0.39, 0.01) (2 valleys, 0.13 eV lower). Here k is in the reciprocal axes of the conventional cell. Near the valence band's top the fit misses one of HSE06's own levels by 46 meV, so a valley there may be only the fit's, and the holes' masses and coefficients may be well off. Valleys with a barrier of under 15 meV between them count as one.", "If the real crystal has a gap, even HSE06 may leave it too narrow or closed, since the structure was relaxed without one, which can move the bonds that set it.", "The undoped crystal's own electrons and holes change the coefficient by 10 μV/K or more up to 10²⁰ per cm³ at 300 K, up to 10²⁰ at 600 K and up to 10²⁰ at 900 K, and the second set's often at heavier doping and lower temperature too. Those values, of which some even have their sign reversed, hang on the overlap, and on giving electrons and holes the same relaxation time.", "The undoped values hang on the overlap, and the coefficient above all on the assumption that electrons and holes have the same relaxation time.", "The highest power factor is sought among the dopings of 10¹⁷ to 10²¹ per cm³ that give the coefficient the carriers' own sign, and leave the Fermi level within 0.5 eV of the overlap. At 300, 600 and 900 K its coefficient is under 100 μV/K in size, so the carriers' own conduction of heat would leave a poor thermoelectric."]}, "run_times": {"this_property": ["r²SCAN single point, 3 runs (11 atoms): from 8 s (45 k-points) to 25 s (320 k-points) on 4 vCPUs (AMD EPYC), summing to 47 s.", "r²SCAN single point with band energies, 2 runs (11 atoms, 160 k-points): 13 s (bands at 175 k-points) and 21 s (bands at 480 k-points) on 16 vCPUs (AMD EPYC).", "r²SCAN single point with band energies (11 atoms, 160 k-points, bands at 14 k-points): 16 s on 4 vCPUs (AMD EPYC).", "r²SCAN+SOC single point with band energies, 9 runs (11 atoms, 192 k-points): from 19 s (bands at 6 k-points) to 49 s (bands at 127 k-points) on 16 vCPUs (AMD EPYC), summing to 5.3 min.", "Gaussian-process model of a hybrid's correction to the bands, 4 runs: 1 to 2 s each on 4 vCPUs (AMD EPYC), summing to 7 s.", "HSE06+SOC single point with band energies, 3 runs (11 atoms, 16 k-points, light settings): from 76 s (bands at 13 k-points) to 1.9 min (bands at 18 k-points) on 16 vCPUs (AMD EPYC), summing to 4.4 min.", "BoltzTraP2, band interpolation and Boltzmann transport (11 atoms, 5 bands, 554 irreducible k-points): 20 s on 4 vCPUs (AMD EPYC).", "BoltzTraP2, band interpolation and search for valleys (11 atoms, 5 bands, 554 irreducible k-points): 16 s on 4 vCPUs (AMD EPYC).", "Together these used 2.9 vCPU-hours."]}}